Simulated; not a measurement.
{"formula": "BeSe", "space_group": "F-43m", "property": "the gap and the moments in a hybrid functional", "method": {"name": "a hybrid functional, starting from the crystal as relaxed in r²SCAN", "program": "dft", "settings": {"hybrid": "r2SCAN0"}, "run_in": "r²SCAN0", "as_run": ["The DFT code calculated the crystal as relaxed in r²SCAN, with no atom moved, in r²SCAN0, which has 25% exact exchange at every range, with the rest of exchange and correlation from r²SCAN."], "in_general": "Bands and any moments are made self-consistent in the hybrid from the ground state's magnetic order, with atoms held and without spin–orbit coupling. The less a crystal screens, the more exact exchange it needs. In our tests against 125 nonmagnetic solids' measured gaps, HSE06 was mostly nearer where PBE0 gave under 5 eV, which averaged 0.5 too wide. PBE0 was nearer above. Beyond 6.5 eV both fell short. The DFT code gives the levels and the moments, and our own scripts find the band edges among them."}, "notes": ["The DFT code calculated the crystal as relaxed in r²SCAN, with no atom moved, in r²SCAN0, which has 25% exact exchange at every range, with the rest of exchange and correlation from r²SCAN."], "values": {"band_gap_by_r²SCAN0_in_eV": 4.46}, "structure": {"cell": {"a": 5.163}, "sites": [["Be", "4a", 0, 0, 0], ["Se", "4c", 0.25, 0.25, 0.25]], "relaxed_in": "r²SCAN", "starting_structure": "a calculated one from the Materials Project"}, "notes_on_the_results": {"notes": ["Band gap (r²SCAN0): 4.46 eV, indirect, from Γ to X. The least direct gap is 6.48 eV, at Γ. r²SCAN's own gap is 3.13 eV, and its least direct gap is 5.03 eV."]}, "run_times": {"this_calculation": ["r²SCAN0 single point with band energies (2 atoms, 5×5×5 k-mesh, bands at 2 k-points): 6 s on 16 vCPUs (Intel Xeon)."]}}